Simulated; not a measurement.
{"material": "amorphous Ti₉₂Pb₈ oxide", "nominal_atomic_percent": {"O": 65.75, "Pb": 2.74, "Ti": 31.51}, "how_its_cells_were_made": "The learned potential PET-MAD-S 1.6 cooled 6 melts of about 100 atoms (starting temperature 2800 to 3200 K) at 61 to 71 K/ps, with its pressure corrected to DFT's, to 45% of their starting temperature, and then to 300 K in a few ps. VASP, in r²SCAN+rVV10 without spin, then relaxed each glass's atoms and volume at 0 K. Springs kept the hot anions from pairing. So fast a quench leaves more disorder than a real glass has, and the composition may really crystallise or unmix.", "cell": "Number 5 of 5. One cell's values scatter about the glass's.", "atoms_in_the_cell": {"O": 66, "Pb": 2, "Ti": 32}, "structure": {"method": "A learned potential's quench, last relaxed in r²SCAN+rVV10 by our DFT code.", "cubic_cell_side_angstrom": 10.58, "positions_angstrom": {"O": [[6.26, 2.49, 0.33], [5.59, 3.6, 2.73], [7.44, 6.92, 6.87], [5.69, 4.79, 6.27], [4.71, 7.36, 5.79], [2.87, 10.47, 10.23], [0.26, 10.21, 4.34], [0.49, 4.33, 6.19], [7.19, 9.98, 1.36], [8.25, 0.14, 9.55], [8.97, 8.34, 2.6], [9.54, 5.62, 4.29], [3.78, 8.89, 8.17], [5.19, 5.12, 0.66], [1.03, 4.42, 0.07], [9.72, 6.1, 8.11], [8.25, 10.44, 5.19], [8.55, 8.9, 7.9], [0.77, 2.22, 3.98], [8.32, 3.88, 6.81], [3.61, 8.69, 3.33], [9.87, 10.12, 0.78], [10.02, 1.51, 6.31], [3.34, 2.96, 4.61], [9.21, 3.94, 9.44], [0.57, 2.95, 8.41], [4.56, 0.21, 5.77], [4.07, 7.6, 10.57], [1.5, 4.92, 3.71], [2.56, 6.48, 1.56], [1.12, 1.76, 1.05], [6.3, 9.37, 6.7], [5.42, 0.27, 9.36], [0.37, 9.76, 7.55], [4.65, 2.6, 7.43], [7.73, 4.57, 1.53], [1.29, 9.28, 1.89], [8.82, 1.2, 2.71], [4.11, 1.58, 2.06], [4.67, 9.54, 1.28], [0.77, 8.74, 10.06], [9.07, 7.93, 10.16], [6.92, 1.13, 7.34], [2.27, 1.33, 6.81], [4.48, 6.1, 3.28], [6.58, 3.48, 8.72], [1.63, 7.05, 7.06], [6.03, 10.18, 3.66], [8.97, 3.01, 4.3], [4.43, 5.87, 8.6], [10.3, 3.95, 2.27], [6.1, 2.26, 5.23], [9.73, 8.03, 5.58], [0.25, 0.76, 9.45], [2.73, 0.45, 3.62], [6.16, 7.38, 1.95], [7.29, 5.8, 9.62], [6.27, 8.36, 9.29], [3.87, 2.83, 10.05], [2.5, 9.25, 5.69], [2.83, 3.73, 1.93], [7.17, 7.97, 4.53], [0.06, 6.65, 1.93], [1.18, 7.66, 4.29], [8.85, 2.45, 0.57], [7.01, 5.48, 4.1]], "Pb": [[3.09, 5.49, 5.32], [2.25, 6.48, 9.24]], "Ti": [[4.2, 8.98, 6.46], [8.74, 3.21, 2.45], [0.02, 4.05, 4.47], [3.8, 1.86, 6.03], [9.76, 1.08, 4.48], [8.4, 0.59, 0.93], [10.25, 8.18, 1.01], [6.56, 3.28, 6.78], [1.27, 0.06, 0.45], [4.56, 3.24, 1.22], [6.3, 6.35, 5.53], [6.12, 5.29, 2.56], [4.45, 10.46, 2.79], [1.8, 9.38, 3.68], [7.09, 8.74, 2.72], [0.14, 2.92, 10.25], [4.3, 9.41, 9.95], [1.43, 5.11, 1.83], [0.95, 8.41, 6.27], [8.27, 7.0, 8.64], [6.88, 9.96, 8.5], [6.51, 0.54, 5.63], [0.66, 1.18, 7.54], [2.44, 2.3, 3.14], [8.06, 8.67, 5.96], [10.01, 7.19, 3.79], [5.43, 6.43, 9.85], [9.87, 9.61, 9.18], [9.85, 4.3, 7.62], [5.27, 2.19, 9.25], [4.09, 7.43, 2.05], [7.56, 3.88, 10.32]]}}, "density": {"method": "The volume that VASP's r²SCAN+rVV10 gave after the learned potential's quench.", "known_error": "It was 4% from the measured density (root mean square) in 45 oxide glasses and dense films.", "g_per_cm3": 4.21}, "thermal_conductivity": {"method": "Calculated by the harmonic theory of Allen and Feldman, in r²SCAN+rVV10 without spin, by our plane-wave PAW DFT code. That relaxed the cell's atoms again at its volume, to 0.003 eV/Å, and found its force constants by perturbation theory, at 500 eV and Γ. They were interpolated to 4×4×4 wavevectors, with the long-ranged forces of the Born charges. A mode's diffusivity sums its couplings to the others by the heat flux, and we gave that sum's delta function a Gaussian's standard deviation of 1.2 meV, which is four spacings of the lower half of the modes. The modes have Bose–Einstein statistics, and the structure is frozen at every temperature. Anharmonicity, the long free paths of sound waves, any electrons' heat and a film's interfaces are left out.", "known_error": "It usually reads low, and it failed its check on films. For about 55 bulk oxide glasses at room temperature, it gave a median 0.8 of the measured value, and 0.65 to 1.1 for eight in ten. About a quarter of those were measured as diffusivities, which we multiplied by our own heat capacities. For 19 oxide and nitride films the median was 0.8 too, but that range was 0.5 to 1.6, and it predicted the changes between one laboratory's films no better than assuming none. In–Zn and In–Ga–Zn oxides read 0.45 to 0.75, and no oxide of Hf or Zr could be checked. Other temperatures are nearly unchecked, and the cold values can be much lower still, as Si₃N₄'s was at 100 K.", "at_300_k_w_per_m_k": 1.06, "along_x_y_and_z_at_300_k_w_per_m_k": [1.02, 1.08, 1.09], "by_temperature_w_per_m_k": {"100 K": 0.481, "150 K": 0.701, "200 K": 0.862, "250 K": 0.979, "300 K": 1.06, "400 K": 1.17, "500 K": 1.23, "600 K": 1.27}}, "dielectric_response": {"method": "Perturbation theory in r²SCAN+rVV10 by our DFT code, on a shifted 2×2×2 mesh, with the ions' part from the harmonic modes at Γ. One soft mode can dominate that part in a cell.", "known_error": "These weren't themselves checked against measurements. In 356 oxide cells both constants were a median 2% above those of a method in VASP, whose static constant erred by about 25% against measured oxides. That one was 1.6 to 1.8 times too high for five of nine films with much La or Zr, and only 0.4 to 0.6 of the four highest measured constants, those of Nb₂O₅, SrTa₂O₆, LaLuO₃ and a bismuth borate.", "electronic_dielectric_constant": 5.41, "static_dielectric_constant": 34.3, "mean_born_charges_e": {"O": -2.64, "Pb": 3.53, "Ti": 5.23}}, "notes_on_the_results": {"remarks": ["One melt gave no relaxation. The relaxation stalled."]}, "run_times": ["r²SCAN+rVV10 relaxation, perturbation theory with a field and Allen–Feldman sums in our DFT code (100 atoms): 590 s on 16 vCPUs (AMD EPYC)."]}